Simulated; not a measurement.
{"formula": "MnRu", "space_group": "Pm-3m", "property": "optical response and colour of a metal", "method": {"name": "r²SCAN", "program": "dft", "known_error": "In our tests on 21 metals, its reflectance near 633 nm missed the measured one by 4 percentage points in the median, but by 19 to 28 in copper, TiN and AuAl₂, and in an earlier test by 38 in VN."}, "notes": ["The spectrum is that of independent particles, without local fields or spin–orbit coupling. The free electrons' damping isn't calculated, but taken as 0.1 eV. The transitions between bands are smeared by 0.1 eV, and their lifetimes, which would smooth peaks and dips, are left out.", "A reflectance is a flat surface's at normal incidence, and the colour is that of its mirror reflection in daylight. They and ε are means over polarisations. The film is free-standing and has that mean ε, and the sunlight is AM1.5G. The sphere is far smaller than the wavelength, and a value for a range is a mean over photon energy. The dip is the lowest clear local minimum from 390 to 750 nm, and its place is only rough.", "These are the figures of the magnetic order that is given, and can change much with that order. The plasma energy and colour can be far off if the moments are false.", "The lowest plasmon is taken as the first energy at which ε₁ rises through zero with an ε₂ under 2, or under 5 if that zero is sharp. The strongest peak of energy loss can lie far higher. Over 8 eV ε₁ often grazes zero, so the plasmon can be many eV wide, and another zero could have counted. Its energy hasn't been tested against measurement.", "The remaining notes are on the crystal's structure and ground state.", "r²SCAN can give a metal moments that are too large, or that the real one lacks, and can choose the wrong order.", "r²SCAN's large moments on Mn made several metals' volumes over 5% too large in our tests."], "structure": {"cell": {"a": 2.994}, "sites": [["Mn", "1a", 0, 0, 0], ["Ru", "1b", 0.5, 0.5, 0.5]], "relaxed_in": "r²SCAN", "starting_structure": "a calculated one from the Open Quantum Materials Database"}, "values": {"unscreened_plasma_energy_of_free_electrons_eV": 6.28, "lowest_plasmon_eV": 9.59, "interband_onset_eV": null, "reflectance_percent": {"450 nm": 58, "550 nm": 53, "633 nm": 56, "650 nm": 55}, "permittivity_at_633_nm": {"ε1": 2.1, "ε2": 25}, "dip_in_reflectance": {"wavelength_nm": 520, "reflectance_percent": 52}, "interband_ε2": {"0.5 eV": 36, "0.75 eV": 24, "1 eV": 28, "1.25 eV": 38, "1.5 eV": 36, "2 eV": 25, "3 eV": 22, "5 eV": 10}, "colour_CIELAB": {"L*": 79, "a*": 4, "b*": -3, "C*": 5}, "sunlight_absorbed_by_an_opaque_piece_percent": 38, "daylight_through_a_10_nm_film_percent": 19, "absorption_of_a_small_sphere_in_water_um2_per_um3": {"400 to 700 nm": 10, "700 to 1350 nm": 4.3}, "mean_interband_ε2_from_800_to_2500_nm": 32}, "ground_state": {"method": "r²SCAN", "program": "dft", "energy_above_hull_meV_per_atom": 0, "magnetic_order": "ferromagnetic"}, "notes_on_the_results": {"notes": ["The mean ε₁ first rises through zero at 1.07 eV, but with an ε₂ of 33 that is too damped to count as a plasmon. The lowest zero that is sharp, or has little loss, is the plasmon at 9.59 eV.", "Up to 8 eV, the mean ε₂ of the transitions between bands has local peaks of 45 at 1.4 eV and 27 at 2.8 eV. It is already over 1 at 0.3 eV, the lowest energy that is looked at, so no onset is given. A clear window, in which it stays under 1 just above the plasmon, is looked for only where the plasmon lies under 5 eV.", "The absorption of a small sphere of it in water has no strong, clear peak between 0.5 and 5 eV, but rises to 48 μm² per μm³ by 5 eV. The sphere's plasmon needs ε₁ near −3.5 and a small ε₂."]}, "run_times": {"this_property": ["r²SCAN single point with independent-particle optics (2 atoms, 8,788 k-points, 20 empty bands, spin-polarised): 2.3 min on 4 vCPUs (AMD EPYC)."]}}